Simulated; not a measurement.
{"formula": "C10H10AgF6N4PS", "space_group": "P2_12_12", "property": "Bader charges", "method": {"name": "r²SCAN+rVV10, with Bader's analysis of the density", "program": "our DFT code", "known_error": "In our tests on over 100 crystals, our DFT code's and VASP's mean charges of an element differed by 0.01 e in the median, and by about 0.3 e at most, in perchlorates, where our DFT code's match a calculation with all the electrons."}, "notes": ["Sites are numbered by element in the order of the structure's list, and are given only where an element's atoms differ by 0.05 e or more.", "A Bader charge is not an oxidation state: in a salt it's usually smaller, and in an alloy it also counts how the atoms share the space.", "Our own script averages the atoms' charges, and gives any maximum of the density on a bond between two like atoms of a non-metal or metalloid to those atoms.", "The remaining notes are on the crystal's structure and ground state.", "r²SCAN+rVV10 puts Cu's and Ag's filled d levels too high, so such a compound's gap is typically 0.6 to 1.1 eV too narrow, and can close."], "structure": {"cell": {"a": 7.817, "b": 8.846, "c": 9.827}, "sites": [["Ag", "2a", 0, 0, 0.0075], ["C", "4c", 0.0527, 0.2342, 0.2581], ["C", "4c", 0.1363, 0.3464, 0.3293], ["C", "4c", 0.1619, 0.0685, 0.675], ["C", "4c", 0.1827, 0.3097, 0.0628], ["C", "4c", 0.2444, 0.4421, 0.2569], ["P", "2b", 0, 0.5, 0.7258], ["N", "4c", 0.0749, 0.2155, 0.1236], ["N", "4c", 0.2323, 0.9222, 0.8772], ["H", "4c", 0.0346, 0.843, 0.308], ["H", "4c", 0.1045, 0.1449, 0.7493], ["H", "4c", 0.1177, 0.3599, 0.4377], ["H", "4c", 0.2046, 0.2943, 0.9549], ["H", "4c", 0.2488, 0.1333, 0.6103], ["S", "2a", 0, 0, 0.5577], ["F", "4c", 0.058, 0.6186, 0.8417], ["F", "4c", 0.0594, 0.6181, 0.6092], ["F", "4c", 0.1903, 0.4267, 0.7256]], "relaxed_in": "r²SCAN+rVV10", "starting_structure": "a measured one from the Crystallography Open Database"}, "values": {"mean_charges_e": {"Ag": 0.63, "C": 0.44, "P": 4.0, "N": -1.3, "H": 0.11, "S": 0.06, "F": -0.83}, "charges_of_unlike_sites_e": {"C1": 0.53, "C2": 0.0, "C3": -0.09, "C4": 1.21, "C5": 0.56}, "mean_basin_volumes_Å3": {"Ag": 21.3, "C": 8.9, "P": 2.1, "N": 14.1, "H": 5.8, "S": 26.1, "F": 14.4}}, "ground_state": {"method": "r²SCAN+rVV10", "program": "our DFT code", "energy_above_hull_meV_per_atom": 210, "magnetic_order": "none"}, "run_times": {"this_property": ["Our DFT code, r²SCAN+rVV10 single point with Bader charges (66 atoms, 72 k-points): 94 s on 16 vCPUs (AMD EPYC)."]}}